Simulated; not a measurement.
{"formula": "AgPF6", "space_group": "Fm-3m", "property": "lattice thermal conductivity", "of": {"temperature_K": 300}, "method": {"name": "harmonic phonons by finite displacements in r²SCAN", "program": "Our DFT code for the forces and phonopy 4.13 for the interpolation, with our own scripts for the force constants and sums", "known_error": "In our tests of r²SCAN, 11 of 136 crystals with a measured structure had an imaginary mode, and in 7 crystals whose lowest mode was at 20i to 73i cm⁻¹, VASP's lay within 9 cm⁻¹ of it."}, "notes": ["The remaining notes are on the crystal's structure and ground state.", "r²SCAN puts Cu's and Ag's filled d levels too high, so such a compound's gap is typically 1 to 2 eV too narrow, and can close."], "caution": "Some of these results are doubtful; see the notes after them.", "values": {"conductivity_W_per_m_K": null}, "structure": {"cell": {"a": 8.142}, "sites": [["Ag", "4a", 0, 0, 0], ["P", "4b", 0.5, 0.5, 0.5], ["F", "24e", 0.3014, 0, 0]], "relaxed_in": "r²SCAN", "starting_structure": "a calculated one from the Materials Project"}, "ground_state": {"method": "r²SCAN", "program": "our DFT code", "energy_above_hull_meV_per_atom": 34, "magnetic_order": "none"}, "notes_on_the_results": {"notes": ["No conductivity was calculated, since the Boltzmann equation needs every phonon to be real.", "There are imaginary modes at 8 of the 8 wavevectors that were calculated. The lowest calculated mode is 51i cm⁻¹ at Γ. It has 100% of its kinetic energy on F. F moves furthest. So the crystal would distort at 0 K, unless zero-point motion prevents it. Heat can make such a structure stable, which harmonic phonons can't show.", "The remaining notes are on the crystal's structure and ground state.", "The crystal lies 34 meV per atom above another structure of this formula, one from Alexandria in space group R-3."]}, "run_times": {"this_property": ["Our DFT code, r²SCAN single point, 32 runs: from 6 s (8 atoms, 4×4×4 k-mesh) to 77 s (32 atoms, 16 k-points) on 4 vCPUs (AMD EPYC), summing to 19 min.", "Our DFT code, r²SCAN DFPT permittivity and Born charges with their ground state (8 atoms, 4×4×4 k-mesh, further k-points of its own for the field's response): 17 s on 4 vCPUs (AMD EPYC).", "phonopy, phonon spectrum and thermal properties from given force constants (8 atoms): 3 s on 4 vCPUs (AMD EPYC).", "phonopy, phonon density of states from given force constants (8 atoms): 4 s on 4 vCPUs (AMD EPYC).", "Together these used 76 vCPU-minutes."]}}